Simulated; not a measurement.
{"formula": "Cs2SrV4O12", "space_group": "P4/mmm", "property": "band gap", "method": {"name": "HSE06, without phonons or spin–orbit coupling, but for the values that name the coupling", "program": "dft"}, "structure": {"cell": {"a": 7.922, "c": 5.612}, "sites": [["Cs", "2e", 0, 0.5, 0.5], ["Sr", "1b", 0, 0, 0.5], ["V", "4j", 0.2773, 0.2773, 0], ["O", "4n", 0.2371, 0.5, 0], ["O", "8r", 0.1938, 0.1938, 0.2402]], "relaxed_in": "r²SCAN", "starting_structure": "a measured one from the Crystallography Open Database"}, "values": {"band_gap_eV": 4.23, "gap_type": "direct", "valence_top_at": "M", "conduction_bottom_at": "M", "least_direct_gap_eV": 4.23, "band_gap_with_spin_orbit_eV": 4.23}, "ground_state": {"method": "r²SCAN", "program": "dft", "energy_above_hull_meV_per_atom": 0, "band_gap_eV": 3.03, "magnetic_order": "none"}, "notes_on_the_results": {"notes": ["Spin–orbit coupling doesn't change the gap in r²SCAN on this structure, and so is taken not to change HSE06's."], "on_the_method": {"known_error": "In our tests on 35 oxides of early transition metals to which it gave over 4 eV, HSE06's gap was always wider than the measured one, mostly an edge of absorption, by 1.0 eV on average."}}, "run_times": {"this_property": ["HSE06 single point (19 atoms, 16 k-points): 12 s on 16 vCPUs (AMD EPYC).", "r²SCAN+SOC single point with band energies (19 atoms, 24 k-points, with a search for the band edges over many further k-points): 11 s on 16 vCPUs (AMD EPYC).", "Together these used 6.1 vCPU-minutes.", "Of these, the runs added for a study of the band edges with spin–orbit coupling (methods run: r²SCAN+SOC) used 2.9 vCPU-minutes.", "A calculation may also rest on runs that weren't added for it."]}}